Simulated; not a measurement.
{"formula": "Mg2AsN3", "space_group": "Cmc2_1", "property": "elastic stiffness", "method": {"name": "r²SCAN, from the stresses under strains of about 1% with the atoms relaxed, at 0 K", "program": "dft", "known_error": "In our tests of r²SCAN on semiconductors and insulators without moments, the bulk modulus was typically 6% from the measured one (167 crystals), and the shear modulus 4%, mostly too high (57)."}, "notes": ["The constants are the independent ones, in Voigt's notation, with x along a and y in the plane of a and b.", "The first three moduli are a polycrystal's, as Hill's means of Reuss's and Voigt's bounds, and they give the sound speeds and the Debye temperature. The hydrostatic bulk modulus is a single crystal's, in the limit of zero pressure. The minimum conductivity is Cahill's estimate of what vibrations alone would carry in the same solid fully disordered, at high temperature, and isn't the crystal's.", "An elastically stable crystal can still have unstable vibrations.", "The remaining notes are on the crystal's structure and ground state.", "The gap in r²SCAN is typically 20 to 30% too narrow, by our tests."], "structure": {"cell": {"a": 9.93, "b": 5.746, "c": 5.035}, "sites": [["Mg", "8b", 0.1661, 0.163, 0], ["As", "4a", 0, 0.3333, 0.5007], ["N", "4a", 0, 0.3676, 0.8676], ["N", "8b", 0.1494, 0.1884, 0.414]], "relaxed_in": "r²SCAN", "starting_structure": "a calculated one, made by putting other elements into a structure from the Materials Project or the Crystallography Open Database and relaxing it with the learned potential PET-OMat"}, "values": {"bulk_modulus_GPa": 141, "shear_modulus_GPa": 77.3, "young_modulus_GPa": 196, "poisson_ratio": 0.27, "elastically_stable": true, "elastic_constants_GPa": {"C11": 266, "C12": 101, "C13": 95.0, "C22": 249, "C23": 95.2, "C33": 190, "C44": 97.7, "C55": 86.7, "C66": 71.1}, "density_g_per_cm3": 3.83, "hydrostatic_bulk_modulus_GPa": 140, "bulk_modulus_bounds_GPa": [140, 143], "shear_modulus_bounds_GPa": [76.0, 78.7], "universal_anisotropy_index": 0.2, "bulk_over_shear_modulus": 1.83, "young_moduli_along_x_y_z_GPa": [204, 189, 139], "linear_compressibilities_along_x_y_z_per_TPa": [1.8, 2.0, 3.37], "longitudinal_sound_speed_km_per_s": 7.99, "transverse_sound_speed_km_per_s": 4.5, "mean_sound_speed_km_per_s": 5.0, "debye_temperature_K": 651, "minimum_lattice_thermal_conductivity_W_per_m_K": 1.8}, "ground_state": {"method": "r²SCAN", "program": "dft", "energy_above_hull_meV_per_atom": 0, "magnetic_order": "none"}, "run_times": {"this_property": ["r²SCAN relaxation in a fixed cell for the elastic constants, 6 runs (12 atoms, 120 k-points): from 20 s (6 steps) to 31 s (5 steps) on 16 vCPUs, summing to 2.4 min."]}}